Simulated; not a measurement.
{"material": "amorphous Ge₂₀Se₇₁S₉", "nominal_atomic_percent": {"Ge": 20.0, "S": 9.0, "Se": 71.0}, "how_its_cells_were_made": "A learned potential (a NEP) cooled 6 melts of about 100 atoms (starting temperature 1200 K) at 0.7 K/ps, under 0.3 GPa, and another, PET-MAD, annealed them. VASP, in r²SCAN+rVV10 without spin, then relaxed each glass's atoms and volume at 0 K. The melts were cooled under a load, which was chosen to bring six trial glasses near their measured densities. So fast a quench leaves more disorder than a real glass has, and the composition may really crystallise or unmix.", "cell": "Number 3 of 6. One cell's values scatter about the glass's.", "atoms_in_the_cell": {"Ge": 20, "S": 9, "Se": 71}, "structure": {"method": "A learned potential's quench, last relaxed in r²SCAN+rVV10 by our DFT code.", "cubic_cell_side_angstrom": 14.497, "positions_angstrom": {"Ge": [[1.27, 6.63, 2.42], [5.45, 10.63, 11.16], [6.79, 5.89, 4.92], [9.89, 11.81, 1.3], [12.52, 8.52, 8.82], [3.03, 12.56, 4.85], [13.48, 7.68, 11.53], [3.07, 1.02, 4.21], [0.26, 4.39, 14.41], [4.78, 5.92, 7.08], [3.81, 7.2, 3.87], [12.89, 4.75, 3.1], [6.38, 11.59, 0.03], [10.87, 8.4, 5.93], [11.41, 1.05, 9.59], [1.8, 1.58, 13.02], [10.1, 6.3, 4.01], [7.17, 5.02, 11.97], [3.13, 14.27, 10.96], [7.58, 0.14, 1.99]], "S": [[5.5, 1.76, 9.22], [2.29, 3.59, 13.89], [0.27, 6.56, 0.42], [1.68, 1.49, 10.75], [3.99, 14.33, 5.84], [11.29, 6.2, 5.9], [9.27, 8.38, 4.36], [3.88, 11.2, 9.63], [13.17, 9.7, 10.6]], "Se": [[7.03, 6.73, 7.13], [4.58, 10.8, 4.41], [1.87, 2.9, 5.14], [4.68, 2.03, 2.7], [10.28, 8.98, 8.16], [8.48, 4.61, 3.94], [2.14, 12.12, 10.65], [13.5, 11.25, 2.08], [14.01, 3.13, 1.77], [9.33, 13.4, 3.0], [6.92, 9.83, 9.44], [11.21, 1.57, 3.76], [12.02, 3.45, 4.89], [8.65, 7.78, 11.63], [13.08, 0.21, 3.43], [14.02, 8.6, 6.99], [11.54, 12.14, 9.13], [1.45, 11.67, 14.17], [5.73, 3.7, 13.33], [13.58, 4.23, 12.37], [7.61, 11.88, 8.41], [3.69, 0.17, 13.25], [11.41, 10.28, 2.37], [3.18, 7.43, 6.17], [10.82, 13.13, 14.09], [6.64, 11.92, 4.55], [6.37, 12.5, 12.31], [12.91, 6.34, 9.66], [1.98, 13.72, 3.05], [11.35, 11.3, 12.67], [8.59, 6.22, 13.47], [1.3, 7.62, 12.15], [1.5, 11.32, 6.14], [14.27, 6.3, 4.2], [6.71, 1.5, 3.75], [8.24, 10.25, 0.65], [14.39, 10.04, 0.21], [11.23, 6.0, 1.96], [4.05, 5.05, 9.17], [9.93, 11.59, 10.84], [12.93, 13.76, 10.04], [8.83, 2.1, 7.29], [5.68, 13.33, 1.47], [8.22, 1.77, 10.97], [1.81, 5.79, 9.09], [4.95, 14.07, 9.43], [6.09, 7.6, 3.39], [8.11, 3.94, 10.1], [14.34, 0.62, 14.02], [9.96, 0.09, 7.94], [8.55, 1.54, 0.29], [2.32, 8.72, 2.81], [1.43, 2.11, 7.31], [7.92, 10.96, 6.26], [3.13, 5.22, 2.7], [14.38, 12.96, 6.62], [4.5, 10.18, 0.2], [5.08, 4.32, 5.35], [11.81, 7.43, 13.21], [13.7, 1.43, 7.17], [10.44, 1.63, 11.69], [7.3, 3.52, 0.58], [6.58, 1.5, 7.27], [12.75, 9.7, 5.34], [5.09, 8.89, 12.78], [12.52, 2.91, 8.61], [6.52, 7.02, 10.77], [1.96, 7.97, 9.93], [12.73, 12.91, 4.92], [11.44, 5.07, 12.94], [0.06, 13.09, 12.88]]}}, "density": {"method": "The volume that VASP's r²SCAN+rVV10 gave after the learned potential's quench.", "known_error": "It was about 4% under the measured density in 32 chalcogenide glasses and films.", "g_per_cm3": 4.01}, "thermal_conductivity": {"method": "Calculated by the harmonic theory of Allen and Feldman, in r²SCAN+rVV10 without spin, by our plane-wave PAW DFT code. That relaxed the cell's atoms again at its volume, to 0.003 eV/Å, and found its force constants by perturbation theory, at 300 eV and Γ. They were interpolated to 4×4×4 wavevectors, with the long-ranged forces of the Born charges. A mode's diffusivity sums its couplings to the others by the heat flux, and we gave that sum's delta function a Gaussian's standard deviation of 0.4 meV, which is four spacings of the lower half of the modes. The modes have Bose–Einstein statistics, and the structure is frozen at every temperature. Anharmonicity, the long free paths of sound waves, any electrons' heat and a film's interfaces are left out.", "known_error": "It usually reads low, and it failed its check on changes. For about 35 chalcogenide glasses and films at room temperature, it gave a median of about 0.75 of the measured value, and 0.6 to 1.15 for eight in ten. Most bulk selenides read about 0.7, as did Ge₂Sb₂Te₅, the best-measured film, while one laboratory's films and two Te-rich glasses mostly read high. It followed the changes among bulk Ge–Ga–Se glasses, but among like tellurides it did worse than assuming none. Other temperatures are unchecked, and many such glasses soften or crystallise below 600 K.", "at_300_k_w_per_m_k": 0.134, "along_x_y_and_z_at_300_k_w_per_m_k": [0.168, 0.116, 0.117], "by_temperature_w_per_m_k": {"100 K": 0.121, "150 K": 0.128, "200 K": 0.131, "250 K": 0.133, "300 K": 0.134, "400 K": 0.135, "500 K": 0.135, "600 K": 0.136}}, "dielectric_response": {"method": "Perturbation theory in r²SCAN+rVV10 by our DFT code, on one shifted k-point, with the ions' part from the harmonic modes at Γ. One soft mode can dominate that part in a cell.", "known_error": "These weren't checked against measurements, and defect levels in a quenched cell's gap can inflate them. In 99 chalcogenide cells the electronic constant was a median 6% above that of a method in VASP, and the static one 9%.", "electronic_dielectric_constant": 6.3, "static_dielectric_constant": 8.19, "mean_born_charges_e": {"Ge": 2.41, "S": -1.38, "Se": -0.5}}, "run_times": ["r²SCAN+rVV10 relaxation, perturbation theory with a field and Allen–Feldman sums in our DFT code (100 atoms): 1,102 s on 16 vCPUs (AMD EPYC)."]}